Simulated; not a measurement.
{"formula": "Sr3Ir2Ge4", "space_group": "C2/m", "property": "plasma frequency and Fermi velocity", "method": {"name": "r²SCAN", "program": "The DFT code and BoltzTraP2 26.3.1", "known_error": "In our tests on 28 metals, its plasma frequencies missed the measured ones by 13% in the median and were mostly too high, most of all in the magnets Fe and FeSn, at 1.7 and 2.6 times the measured."}, "notes": ["BoltzTraP2 interpolated the bands from 757 irreducible k-points. The sums over the Fermi surface are at 300 K, without spin–orbit coupling. The plasma frequency is Drude's, unscreened. All electrons are taken to have one mean free path λ, which isn't calculated. Correlations that make electrons heavier are left out."], "structure": {"cell": {"a": 11.791, "b": 4.372, "c": 8.461, "beta": 107.23}, "sites": [["Sr", "2a", 0, 0, 0], ["Sr", "4i", 0.3948, 0, 0.3097], ["Ir", "4i", 0.2987, 0, 0.6392], ["Ge", "4i", 0.1186, 0, 0.3982], ["Ge", "4i", 0.2769, 0, 0.9186]], "relaxed_in": "r²SCAN", "starting_structure": "a calculated one from the Alexandria database"}, "values": {"plasma_frequency_eV": 2.78, "rms_fermi_velocity_1e5_m_per_s": 3.68, "resistivity_times_mean_free_path_1e-16_ohm_m2": 25.1, "lowest_plasma_frequency_eV": 2.31, "highest_plasma_frequency_eV": 3.02, "resistivity_times_mean_free_path_along_best_axis_1e-16_ohm_m2": 21.8, "resistivity_times_mean_free_path_along_worst_axis_1e-16_ohm_m2": 34.9}, "ground_state": {"method": "r²SCAN", "program": "dft", "energy_above_hull_meV_per_atom": 58, "magnetic_order": "none"}, "notes_on_the_results": {"notes": ["The plasma frequency is 3.02 eV at 18° from a, 2.94 along b and 2.31 at 18° from the normal to the ab plane, with a root mean square of 2.78. On their own k-mesh, these sums have 0.50 states per eV and atom at the Fermi level.", "The resistivity times λ is 21.8 × 10⁻¹⁶ Ω m² at 10° from a, 22.2 along b and 34.9 at 10° from the normal to the ab plane, with a harmonic mean of 25.1."]}, "run_times": {"this_property": ["r²SCAN single point with band energies, 5 runs (9 atoms, 240 k-points): from 13 s (bands at 121 k-points) to 26 s (bands at 320 k-points) on 16 vCPUs (AMD EPYC), summing to 1.8 min.", "BoltzTraP2, band interpolation and Boltzmann transport, 3 runs (9 atoms): from 3 s (4 bands, 121 irreducible k-points) to 4 s (5 bands, 757 irreducible k-points) on 4 vCPUs (AMD EPYC), summing to 10 s.", "Together these used 29 vCPU-minutes."]}}